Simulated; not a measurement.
{"series": "Ions by the loss of Cl from M(GeH3)Cl3, in the gas", "what_changes": "the central atom, M", "about": "These values are gathered from the members' own records, and the series may have further members that aren't given here. A pair of members is compared in the methods that have both. The methods disagree on it if two put it in opposite orders, each by more than any stated margin, and it's otherwise too close to tell if one is within that margin. Signs are counted likewise. A percentage is null where the mean size is within the margin. Agreement between methods doesn't show that they're right.", "quantities": [{"quantity": "the threshold at 0 K of dissociative attachment, with the electron on what is lost, in eV", "methods_and_checks": ["A threshold is the least energy that an electron has to bring for the parts at rest, with no barrier or resonance calculated, and a negative one means that the step gives out energy. Single points in PySCF, in a triple-zeta basis with diffuse functions (quadruple zeta for CCSD(T)), on ωB97X-D3(BJ) structures, with a shared spin–orbit shift and, unless the value is vertical, zero-point energy. A member may never have been made. Each ion has the lowest form that any start reached. Other isomers weren't searched for, and may lie lower. Thresholds of attachment aren't checked against measurements."], "members": [{"member": "e⁻ + Ti(GeH3)Cl3 → Ti(GeH3)Cl2 + Cl⁻", "note": "ωB97M-V is 0.38 eV from CCSD(T) for this value, so the main value is unsure.", "ωB97M-V": 0.48, "PBE0-D3(BJ)": 0.66, "r²SCAN-D4": 0.92, "B2GP-PLYP-D3(BJ)": 0.9, "CCSD(T)": 0.87}, {"member": "e⁻ + Zr(GeH3)Cl3 → Zr(GeH3)Cl2 + Cl⁻", "ωB97M-V": 1.48, "PBE0-D3(BJ)": 1.55, "r²SCAN-D4": 1.58, "B2GP-PLYP-D3(BJ)": 1.66, "CCSD(T)": 1.58}, {"member": "e⁻ + Hf(GeH3)Cl3 → Hf(GeH3)Cl2 + Cl⁻", "ωB97M-V": 1.83, "PBE0-D3(BJ)": 1.86, "r²SCAN-D4": 1.88, "B2GP-PLYP-D3(BJ)": 1.95, "CCSD(T)": 1.88}, {"member": "e⁻ + Si(GeH3)Cl3 → Si(GeH3)Cl2 + Cl⁻", "ωB97M-V": 1.07, "PBE0-D3(BJ)": 0.97, "r²SCAN-D4": 0.91, "B2GP-PLYP-D3(BJ)": 1.02, "CCSD(T)": 1.08}, {"member": "e⁻ + Ge(GeH3)Cl3 → Ge(GeH3)Cl2 + Cl⁻", "ωB97M-V": 0.25, "PBE0-D3(BJ)": 0.28, "r²SCAN-D4": 0.21, "B2GP-PLYP-D3(BJ)": 0.33, "CCSD(T)": 0.37}, {"member": "e⁻ + Sn(GeH3)Cl3 → Sn(GeH3)Cl2 + Cl⁻", "ωB97M-V": 0.1, "PBE0-D3(BJ)": 0.1, "r²SCAN-D4": 0.04, "B2GP-PLYP-D3(BJ)": 0.12, "CCSD(T)": 0.18}], "agreement": {"margin": 0.05, "all methods": {"on_each_member's_sign": {"agree": 5, "disagree": 0, "too_close_to_tell": 1}, "on_each_pair's_order": {"agree": 14, "disagree": 0, "too_close_to_tell": 1}}, "PBE0-D3(BJ) against ωB97M-V": {"on_each_member's_sign": {"agree": 6, "disagree": 0}, "on_each_pair's_order": {"agree": 15, "disagree": 0}, "mean_difference": 0.035, "mean_absolute_difference_as_percent_of_the_mean_size": 7.9, "mean_absolute_difference_in_changes_between_members_as_percent_of_their_mean_size": 12.5}, "r²SCAN-D4 against ωB97M-V": {"on_each_member's_sign": {"agree": 5, "disagree": 0, "too_close_to_tell": 1}, "on_each_pair's_order": {"agree": 14, "disagree": 0, "too_close_to_tell": 1}, "mean_difference": 0.055, "mean_absolute_difference_as_percent_of_the_mean_size": 16.3, "mean_absolute_difference_in_changes_between_members_as_percent_of_their_mean_size": 27.6}, "B2GP-PLYP-D3(BJ) against ωB97M-V": {"on_each_member's_sign": {"agree": 6, "disagree": 0}, "on_each_pair's_order": {"agree": 15, "disagree": 0}, "mean_difference": 0.128, "mean_absolute_difference_as_percent_of_the_mean_size": 16.7, "mean_absolute_difference_in_changes_between_members_as_percent_of_their_mean_size": 22.2}, "CCSD(T) against ωB97M-V": {"on_each_member's_sign": {"agree": 6, "disagree": 0}, "on_each_pair's_order": {"agree": 15, "disagree": 0}, "mean_difference": 0.125, "mean_absolute_difference_as_percent_of_the_mean_size": 14.4, "mean_absolute_difference_in_changes_between_members_as_percent_of_their_mean_size": 16.5}}}, {"quantity": "the threshold at 0 K of dissociative ionisation, in eV", "methods_and_checks": ["A threshold is the least energy that an electron has to bring for the parts at rest, with no barrier or resonance calculated, and a negative one means that the step gives out energy. Single points in PySCF, in a triple-zeta basis with diffuse functions (quadruple zeta for CCSD(T)), on ωB97X-D3(BJ) structures, with a shared spin–orbit shift and, unless the value is vertical, zero-point energy. A member may never have been made. Each ion has the lowest form that any start reached. Other isomers weren't searched for, and may lie lower. The check that follows covers only the members that are marked as within it. On 16 measured thresholds of dissociative ionisation (of halomethanes, three hydrides and three carbonyls), ωB97M-V is off by a mean of 0.25 eV (2.1%), which passes the limit of 3% that was set beforehand, as do its trends."], "members": [{"member": "e⁻ + Ti(GeH3)Cl3 → Ti(GeH3)Cl2⁺ (rearranged) + Cl + 2 e⁻", "note": "Ti(GeH3)Cl2⁺ has 1 new Ti–H contact at a bonding distance (1.88 Å). So this value isn't comparable with an intact ion's. The methods disagree on the spin of Ti(GeH3)Cl2⁺: the triplet is lower in ωB97M-V, by up to 0.14 eV. The relaxed Ti(GeH3)Cl2⁺ is taken as the singlet in every method.", "ωB97M-V": 12.01, "PBE0-D3(BJ)": 12.01, "r²SCAN-D4": 12.1, "B2GP-PLYP-D3(BJ)": 12.02, "CCSD(T)": 12.05}, {"member": "e⁻ + Hf(GeH3)Cl3 → Hf(GeH3)Cl2⁺ + Cl + 2 e⁻", "ωB97M-V": 12.79, "PBE0-D3(BJ)": 12.69, "r²SCAN-D4": 12.81, "B2GP-PLYP-D3(BJ)": 12.77, "CCSD(T)": 12.79}, {"member": "e⁻ + Si(GeH3)Cl3 → Si(GeH3)Cl2⁺ + Cl + 2 e⁻", "ωB97M-V": 11.77, "PBE0-D3(BJ)": 11.79, "r²SCAN-D4": 11.84, "B2GP-PLYP-D3(BJ)": 11.72, "CCSD(T)": 11.82}, {"member": "e⁻ + Ge(GeH3)Cl3 → Ge(GeH3)Cl2⁺ + Cl + 2 e⁻", "ωB97M-V": 11.3, "PBE0-D3(BJ)": 11.31, "r²SCAN-D4": 11.36, "B2GP-PLYP-D3(BJ)": 11.28, "CCSD(T)": 11.37}, {"member": "e⁻ + Sn(GeH3)Cl3 → Sn(GeH3)Cl2⁺ + Cl + 2 e⁻", "ωB97M-V": 11.2, "PBE0-D3(BJ)": 11.16, "r²SCAN-D4": 11.23, "B2GP-PLYP-D3(BJ)": 11.13, "CCSD(T)": 11.24}], "agreement": {"margin": 0.05, "all methods": {"on_each_member's_sign": {"agree": 5, "disagree": 0}, "on_each_pair's_order": {"agree": 10, "disagree": 0}}, "PBE0-D3(BJ) against ωB97M-V": {"on_each_member's_sign": {"agree": 5, "disagree": 0}, "on_each_pair's_order": {"agree": 10, "disagree": 0}, "mean_difference": -0.022, "mean_absolute_difference_as_percent_of_the_mean_size": 0.3, "mean_absolute_difference_in_changes_between_members_as_percent_of_their_mean_size": 7.5}, "r²SCAN-D4 against ωB97M-V": {"on_each_member's_sign": {"agree": 5, "disagree": 0}, "on_each_pair's_order": {"agree": 10, "disagree": 0}, "mean_difference": 0.054, "mean_absolute_difference_as_percent_of_the_mean_size": 0.5, "mean_absolute_difference_in_changes_between_members_as_percent_of_their_mean_size": 4.6}, "B2GP-PLYP-D3(BJ) against ωB97M-V": {"on_each_member's_sign": {"agree": 5, "disagree": 0}, "on_each_pair's_order": {"agree": 10, "disagree": 0}, "mean_difference": -0.03, "mean_absolute_difference_as_percent_of_the_mean_size": 0.3, "mean_absolute_difference_in_changes_between_members_as_percent_of_their_mean_size": 4.9}, "CCSD(T) against ωB97M-V": {"on_each_member's_sign": {"agree": 5, "disagree": 0}, "on_each_pair's_order": {"agree": 10, "disagree": 0}, "mean_difference": 0.04, "mean_absolute_difference_as_percent_of_the_mean_size": 0.3, "mean_absolute_difference_in_changes_between_members_as_percent_of_their_mean_size": 3.9}}}, {"quantity": "the threshold at 0 K of dissociative attachment, with the electron on what remains, in eV", "methods_and_checks": ["A threshold is the least energy that an electron has to bring for the parts at rest, with no barrier or resonance calculated, and a negative one means that the step gives out energy. Single points in PySCF, in a triple-zeta basis with diffuse functions (quadruple zeta for CCSD(T)), on ωB97X-D3(BJ) structures, with a shared spin–orbit shift and, unless the value is vertical, zero-point energy. A member may never have been made. Each ion has the lowest form that any start reached. Other isomers weren't searched for, and may lie lower. Thresholds of attachment aren't checked against measurements."], "members": [{"member": "e⁻ + Ti(GeH3)Cl3 → Ti(GeH3)Cl2⁻ + Cl", "note": "ωB97M-V is 0.51 eV from CCSD(T) for this value, so the main value is unsure. CCSD(T) is unsure, since its triples move it by 0.80 eV for this value.", "ωB97M-V": 1.65, "PBE0-D3(BJ)": 1.88, "r²SCAN-D4": 2.31, "B2GP-PLYP-D3(BJ)": 2.2, "CCSD(T)": 2.16}, {"member": "e⁻ + Hf(GeH3)Cl3 → Hf(GeH3)Cl2⁻ + Cl", "note": "The methods disagree on the spin of Hf(GeH3)Cl2⁻: the triplet is lower in PBE0-D3(BJ) and r²SCAN-D4, by up to 0.06 eV. The relaxed Hf(GeH3)Cl2⁻ is taken as the singlet in every method. In ωB97M-V, Hf(GeH3)Cl2⁻ is a mixture of spins (⟨S²⟩ is 0.47, against 0.00 for a pure singlet), and no energy is corrected for that.", "ωB97M-V": 4.0, "PBE0-D3(BJ)": 3.99, "r²SCAN-D4": 4.02, "B2GP-PLYP-D3(BJ)": 4.12, "CCSD(T)": 3.97}, {"member": "e⁻ + Si(GeH3)Cl3 → Si(GeH3)Cl2⁻ + Cl", "ωB97M-V": 2.02, "PBE0-D3(BJ)": 2.06, "r²SCAN-D4": 2.11, "B2GP-PLYP-D3(BJ)": 2.06, "CCSD(T)": 2.03}, {"member": "e⁻ + Ge(GeH3)Cl3 → Ge(GeH3)Cl2⁻ + Cl", "ωB97M-V": 0.73, "PBE0-D3(BJ)": 0.8, "r²SCAN-D4": 0.79, "B2GP-PLYP-D3(BJ)": 0.8, "CCSD(T)": 0.78}, {"member": "e⁻ + Sn(GeH3)Cl3 → Sn(GeH3)Cl2⁻ + Cl", "ωB97M-V": 0.39, "PBE0-D3(BJ)": 0.42, "r²SCAN-D4": 0.41, "B2GP-PLYP-D3(BJ)": 0.34, "CCSD(T)": 0.37}], "agreement": {"margin": 0.05, "all methods": {"on_each_member's_sign": {"agree": 5, "disagree": 0}, "on_each_pair's_order": {"agree": 9, "disagree": 1}}, "PBE0-D3(BJ) against ωB97M-V": {"on_each_member's_sign": {"agree": 5, "disagree": 0}, "on_each_pair's_order": {"agree": 10, "disagree": 0}, "mean_difference": 0.072, "mean_absolute_difference_as_percent_of_the_mean_size": 4.3, "mean_absolute_difference_in_changes_between_members_as_percent_of_their_mean_size": 6.1}, "r²SCAN-D4 against ωB97M-V": {"on_each_member's_sign": {"agree": 5, "disagree": 0}, "on_each_pair's_order": {"agree": 9, "disagree": 1}, "mean_difference": 0.17, "mean_absolute_difference_as_percent_of_the_mean_size": 9.7, "mean_absolute_difference_in_changes_between_members_as_percent_of_their_mean_size": 15.9}, "B2GP-PLYP-D3(BJ) against ωB97M-V": {"on_each_member's_sign": {"agree": 5, "disagree": 0}, "on_each_pair's_order": {"agree": 9, "disagree": 1}, "mean_difference": 0.146, "mean_absolute_difference_as_percent_of_the_mean_size": 9.4, "mean_absolute_difference_in_changes_between_members_as_percent_of_their_mean_size": 15.0}, "CCSD(T) against ωB97M-V": {"on_each_member's_sign": {"agree": 5, "disagree": 0}, "on_each_pair's_order": {"agree": 9, "disagree": 1}, "mean_difference": 0.104, "mean_absolute_difference_as_percent_of_the_mean_size": 7.1, "mean_absolute_difference_in_changes_between_members_as_percent_of_their_mean_size": 13.5}}}]}